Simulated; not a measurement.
{"formula": "Rb3Tm2Cu4Br13", "space_group": "Pn-3", "property": "band gap under pressure", "method": {"name": "r²SCAN+rVV10, from cells of slightly less and more volume with the shape and atoms relaxed, at 0 K", "program": "our DFT code", "known_error": "In our tests of r²SCAN on nine mostly stiff crystals without moments, the gap's dE/d ln V was on average 1.0 eV from the measured one and its dE/dP 7 meV per GPa, though a soft crystal's error per GPa can be many times that; none of those tests used our PAW files with 4f in the core."}, "notes": ["With 4f held in the core, the band edges are those of the other electrons, and the real crystal may have a 4f level between them.", "The remaining notes are on the crystal's structure and ground state.", "Tm is calculated as trivalent, with its 4f electrons held in the core, so their moment and levels are left out. Its PAW file is pslibrary's, regenerated with an added f projector that was set by agreement with VASP.", "r²SCAN+rVV10 puts Cu's and Ag's filled d levels too high, so such a compound's gap is typically 1 to 2 eV too narrow, and can close."], "structure": {"origin_choice": 2, "cell": {"a": 10.889}, "sites": [["Rb", "6d", 0.25, 0.75, 0.75], ["Tm", "4b", 0, 0, 0], ["Cu", "8e", 0.3781, 0.3781, 0.3781], ["Br", "2a", 0.25, 0.25, 0.25], ["Br", "24h", 0.0146, 0.2503, 0.9733]], "relaxed_in": "r²SCAN+rVV10", "starting_structure": "a measured one from the Crystallography Open Database"}, "values": {"gap_slope_with_pressure_meV_per_GPa": 124, "gap_slope_with_log_volume_eV": -3.28, "least_direct_gap_slope_with_log_volume_eV": -3.28, "hydrostatic_bulk_modulus_GPa": 26.4}, "ground_state": {"method": "r²SCAN+rVV10", "program": "our DFT code", "energy_above_hull_meV_per_atom": 10, "band_gap_eV": 2.45, "magnetic_order_without_4f_moments": "none"}, "notes_on_the_results": {"notes": ["With 2% less and more volume (steps of 0.02 in ln V), and the shape and atoms relaxed, the pressure changes by +0.55 and −0.50 GPa, which is a bulk modulus of 26.4 GPa.", "The r²SCAN+rVV10 gap changes by +66 meV when squeezed and by −65 meV when stretched, so dE/d ln V is −3.28 eV and dE/dP is 124.0 meV per GPa.", "The gap stays direct, so the least direct gap has nearly the same slope.", "The remaining notes are on the crystal's structure and ground state.", "r²SCAN binds monovalent Cu in halides too weakly against divalent Cu and the metal, by 0.3 to 0.5 eV for each Cu atom in our tests against measurement. So it makes the real CuCl, CuBr and CuI unstable, and halides with less Cu too stable. Tm's empty 4f level may really lie below the conduction band, and narrow the gap."]}, "run_times": {"this_property": ["Our DFT code, r²SCAN+rVV10 relaxation in a fixed cell, 3 runs (44 atoms, 32 k-points): from 22 s (1 step) to 60 s (4 steps) on 16 vCPUs (AMD EPYC), summing to 2.0 min.", "Our DFT code, r²SCAN+rVV10 single point with band energies, 3 runs (44 atoms, 3×3×3 k-mesh, bands at 24 k-points): 29 to 35 s each on 16 vCPUs (AMD EPYC), summing to 93 s.", "Together these used 58 vCPU-minutes."]}}